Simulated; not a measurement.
{"formula": "PdPtBr6", "space_group": "P-31m", "property": "electric field gradients and quadrupole couplings", "method": {"name": "r²SCAN+rVV10", "program": "dft", "known_error": "In our tests on 74 crystals, none a known magnet or with a U, 83 quadrupole couplings lay typically 10% from the measured ones, but small ones can be far off, and in four salts with nearly degenerate d orbitals Fe's Mössbauer splittings were mostly 1.6 to 3 times too large."}, "notes": ["The gradients are for atoms at rest. Vzz is the tensor's principal value of largest size. A coupling is the size of eQVzz/h, for the isotope's tabulated quadrupole moment Q (Stone, IAEA, INDC(NDS)-0833, 2021).", "Spin–orbit coupling is left out, which can move the gradients at and beside Pt. In our tests it moved some heavy elements' by next to nothing, and Bi's in Bi₂Se₃ by over half.", "The gradients are those of the magnetic state, whose order, uneven filling of the orbitals or slight distortion can give a site a gradient or an asymmetry that the structure's symmetry forbids. Where it makes a site's atoms differ, the largest is given. An NQR line leaves out the hyperfine field of that order, which would split it.", "The remaining notes are on the crystal's structure and ground state.", "Without a U, the gap in r²SCAN+rVV10 of a compound with moments on an open d shell can be several times too narrow.", "r²SCAN+rVV10 can choose the wrong magnetic order, or give one to a crystal that really has none."], "caution": "Some of these results are doubtful; see the notes after them.", "values": {"sites": {"Pd": {"Vzz_1e21_V_per_m2": null}, "Pt": {"Vzz_1e21_V_per_m2": null}, "Br": {"Vzz_1e21_V_per_m2": 48.1, "asymmetry": 0.86, "Vzz_axis": "towards a neighbouring Pt", "isotope": "79Br", "quadrupole_coupling_size_MHz": 359, "highest_NQR_line_MHz": 201}}}, "structure": {"cell": {"a": 6.385, "c": 6.415}, "sites": [["Pd", "1a", 0, 0, 0], ["Pt", "1b", 0, 0, 0.5], ["Br", "6k", 0.3134, 0, 0.2689]], "relaxed_in": "r²SCAN+rVV10", "starting_structure": "a calculated one from the Alexandria database"}, "ground_state": {"method": "r²SCAN+rVV10", "program": "dft", "energy_above_hull_meV_per_atom": 37, "magnetic_order": "antiferromagnetic"}, "notes_on_the_results": {"notes": ["In 10²¹ V/m², Vzz comes out as +1.48 (asymmetry 0.01) at Pd and +3.6 (asymmetry 0.00) at Pt. That isn't given as a value, since it's what is left of large parts that cancel, on which our codes have disagreed.", "By Löwdin's projections, Br's p orbital along the axis of Vzz holds 1.49 electrons, and the two across it 1.87 each on average. These counts move charge from anions to cations, so they compare only between sites with like neighbours, and to about 0.03 electron. In our tests such counts followed large changes of a gradient, but not always those of about 10%.", "Where the asymmetry is near 1, Vzz's sign and axis say little.", "The remaining notes are on the crystal's structure and ground state.", "The crystal's relaxation began in space group C2/m with 8 atoms in the primitive cell, and ended within 0.03 Å of the higher symmetry of space group P-31m."]}, "run_times": {"this_property": ["r²SCAN+rVV10 single point with electric field gradients (16 atoms, 96 k-points, spin-polarised): 25 s on 16 vCPUs (Intel Xeon).", "r²SCAN+rVV10 single point (16 atoms, 96 k-points, spin-polarised): 40 s on 16 vCPUs (Intel Xeon).", "Together these used 17 vCPU-minutes."]}}